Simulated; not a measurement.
{"material": "amorphous As₂₉Ge₂₂Sb₁₀Te₃₉", "family": "selector and phase-change alloys", "design": {"base": "Te", "second": "Sb", "second_percent": 10, "third": "Ge", "third_percent": 22, "fourth": "As", "fourth_percent": 29}, "nominal_atomic_percent": {"As": 29.0, "Ge": 22.0, "Sb": 10.0, "Te": 39.0}, "method": "One cell of this glass, which learned potentials quenched from the melt and DFT then relaxed. One cell's values scatter about the glass's. The melts were cooled under a load, which was chosen to bring six trial glasses near their measured densities. So fast a quench leaves more disorder than a real glass has, and the composition may really crystallise or unmix. VASP then calculated the cells in r²SCAN+rVV10 at one k-point, without spin. A cell counts as relaxed if no force is over 0.15 eV/Å. A learned potential proposes how the ions follow a strain or a field, and directions in which it slides are pinned. That can leave one cell's modulus a fifth too high. The moduli are Voigt's averages, an upper bound. Neighbours are counted within 0.4 Å of the sum of their covalent radii but not across four-membered rings, and their means are over the atoms. The mean bond length averages each kind of bond's median. The formation energy is from the elements' crystals and molecules, whose runs had their own cutoff and k-meshes, with no correction. The electrons' responses are plain r²SCAN's. The spectrum is of independent electrons on a finer mesh, with the empty bands raised by HSE06's shift. Tauc's line is fitted where α is 100,000 to 400,000 per cm. The index is at 1550 nm, from that spectrum alone. The index leaves out the defects' absorption, below the Tauc gap or under 0.25 eV in r²SCAN. A nearly gapless cell's index can be a fifth from the others'.", "check_against_measurements": {"summary": "Against measurements on chalcogenide films and glasses, this method's mean error, and its root-mean-square error in a change, were: density 3% low and 4% (32 cases, and 1 with no value); Young's modulus 14% low and 20% (32 cases); index 7% high and 11% (18 cases); dielectric constant κ 4% high and 24% (8 cases, and 2 with no value); Tauc gap 22% low and 29% (27 cases). Over amorphous materials of all sorts, they were 1% high and 2% for 50 bond lengths, and 1% high and 13% for 53 coordination numbers. Between like materials the Tauc gap did no better than predicting no change. There were too few cases to judge dielectric constant κ. No formation energy or thermal conductivity was compared.", "properties": {"density": {"bar": "met", "least_change_taken_as_resolved": "10%"}, "Young's modulus": {"bar": "missed, with an error in a change of 20%, against a bar of 13% and 44% for predicting no change", "least_change_taken_as_resolved": "22%"}, "refractive index": {"bar": "missed, with an error in a change of 11%, against a bar of 3.5% and 22% for predicting no change", "least_change_taken_as_resolved": "13%"}, "mean bond length": {"bar": "missed, with an error in a change of 2.7% among films, against a bar of 2% and 22% for predicting no change", "least_change_taken_as_resolved": "4%"}, "mean coordination number": {"bar": "missed, with an error in a change of 13% (15% among films), against a bar of 10% and 69% for predicting no change", "least_change_taken_as_resolved": "17%"}}, "failed": {"Tauc gap, between like materials": "an error in a change of 29%, against a bar of 9% and 24% for predicting no change"}}, "atoms_in_the_cell": {"As": 28, "Ge": 21, "Sb": 10, "Te": 38}, "density_g_per_cm3": 5.481, "youngs_modulus_gpa": 25.171, "mean_coordination": 2.907, "mean_bond_length_angstrom": 2.656, "formation_energy_ev_per_atom": 0.069, "bulk_modulus_gpa": 19.949, "shear_modulus_gpa": 9.758, "failures": [], "structure_from_the_learned_potential": {"cubic_cell_side_angstrom": 14.263, "positions_angstrom": {"As": [[12.497, 2.05, 0.977], [5.691, 14.168, 14.189], [4.712, 6.236, 2.097], [10.55, 1.086, 13.928], [4.777, 12.804, 1.836], [0.394, 0.16, 12.749], [3.892, 2.179, 2.821], [0.731, 0.098, 8.349], [8.291, 2.188, 6.937], [14.202, 10.08, 4.372], [13.751, 14.159, 0.729], [14.109, 5.51, 10.55], [11.649, 13.978, 10.229], [13.686, 3.974, 8.636], [12.582, 0.267, 7.984], [6.714, 7.373, 4.944], [8.784, 4.357, 5.793], [4.273, 6.939, 4.463], [9.683, 12.564, 5.918], [12.977, 1.485, 11.537], [12.152, 10.488, 7.92], [0.86, 8.026, 8.927], [13.19, 4.295, 12.563], [8.9, 0.21, 1.334], [2.678, 2.465, 10.62], [4.204, 9.331, 13.839], [9.523, 1.812, 3.114], [11.902, 1.348, 3.257]], "Ge": [[12.038, 12.568, 6.644], [8.969, 0.539, 5.145], [2.237, 1.788, 13.02], [7.072, 4.26, 12.259], [10.779, 7.045, 8.117], [8.778, 7.511, 1.426], [0.39, 2.054, 9.8], [6.629, 5.38, 6.36], [6.421, 12.613, 10.579], [12.327, 6.401, 14.037], [3.472, 11.564, 0.153], [6.217, 12.891, 6.821], [0.287, 10.409, 8.472], [2.084, 4.752, 11.272], [4.936, 8.676, 1.818], [1.578, 8.433, 0.714], [11.762, 13.163, 13.94], [9.229, 7.382, 11.911], [9.386, 5.033, 8.097], [3.805, 9.912, 8.077], [12.415, 9.235, 5.838]], "Sb": [[11.038, 5.686, 3.589], [4.627, 2.375, 0.202], [9.158, 9.521, 10.187], [12.427, 9.666, 2.359], [12.059, 11.68, 11.573], [5.685, 2.409, 8.356], [1.874, 3.99, 7.308], [9.193, 0.973, 11.307], [2.439, 8.803, 10.972], [6.818, 9.963, 13.382]], "Te": [[7.039, 7.106, 13.588], [1.147, 1.493, 6.131], [5.736, 10.42, 6.261], [8.582, 12.635, 12.301], [0.232, 8.16, 12.67], [0.562, 11.766, 10.705], [8.86, 8.702, 7.478], [9.745, 4.801, 11.657], [12.418, 3.491, 4.664], [1.286, 4.339, 13.776], [13.486, 12.598, 4.468], [7.096, 5.593, 2.959], [4.881, 3.596, 5.737], [4.013, 6.424, 11.106], [10.342, 9.29, 4.254], [6.567, 14.115, 4.533], [13.626, 7.03, 2.162], [4.059, 13.174, 12.32], [1.027, 11.127, 0.951], [1.995, 11.434, 6.835], [6.441, 1.732, 11.242], [12.744, 6.712, 6.425], [2.73, 7.531, 7.195], [8.449, 13.032, 8.267], [1.448, 5.336, 4.801], [7.215, 9.821, 2.291], [10.317, 12.189, 1.634], [1.409, 3.187, 2.992], [10.674, 8.706, 13.735], [2.662, 14.139, 2.603], [7.366, 3.297, 0.529], [10.432, 4.839, 0.969], [11.824, 7.869, 10.304], [10.186, 2.642, 8.677], [3.188, 9.22, 3.637], [6.217, 9.866, 10.469], [6.975, 5.537, 8.998], [4.374, 14.127, 8.146]]}}, "structure_relaxed_by_dft": {"cubic_cell_side_angstrom": 14.318, "positions_angstrom": {"As": [[12.129, 2.162, 1.11], [5.567, 0.01, 14.088], [4.678, 6.275, 2.02], [10.191, 1.1, 14.188], [4.824, 12.859, 1.717], [0.203, 0.151, 13.063], [3.81, 2.003, 2.886], [1.074, 14.241, 8.643], [8.079, 2.364, 6.849], [0.001, 10.274, 4.37], [13.527, 0.089, 0.949], [14.23, 5.522, 10.569], [11.862, 14.222, 10.206], [13.987, 3.823, 8.74], [13.03, 0.335, 8.024], [6.764, 7.556, 4.71], [9.304, 4.5, 5.475], [4.29, 6.907, 4.421], [9.862, 12.725, 5.81], [13.103, 1.564, 11.632], [12.163, 10.655, 7.889], [0.818, 8.104, 8.914], [13.087, 4.53, 12.676], [8.547, 0.164, 1.477], [2.75, 2.42, 11.136], [4.22, 9.372, 13.737], [9.087, 1.851, 3.245], [11.479, 1.347, 3.366]], "Ge": [[12.196, 12.767, 6.649], [8.65, 0.527, 5.286], [1.981, 1.87, 13.481], [7.058, 4.284, 12.369], [10.939, 6.984, 8.224], [8.81, 7.582, 1.361], [0.629, 1.95, 10.021], [7.054, 5.494, 5.963], [6.003, 12.534, 10.892], [12.255, 6.478, 14.213], [3.452, 11.581, 0.11], [6.403, 12.508, 7.068], [0.252, 10.525, 8.48], [2.093, 4.762, 11.483], [4.867, 8.737, 1.713], [1.591, 8.608, 0.506], [11.563, 13.322, 14.205], [9.344, 7.445, 11.815], [9.682, 4.868, 7.94], [3.678, 10.032, 7.995], [12.52, 9.348, 5.842]], "Sb": [[11.273, 5.849, 3.991], [4.544, 2.448, 0.279], [9.034, 9.626, 10.163], [12.51, 9.799, 2.32], [11.914, 11.989, 11.786], [5.78, 2.657, 8.292], [2.123, 4.009, 7.494], [9.469, 1.189, 11.36], [2.463, 8.908, 10.9], [6.826, 10.122, 13.444]], "Te": [[7.102, 7.244, 13.533], [2.036, 1.363, 6.569], [5.773, 10.124, 6.313], [8.988, 12.742, 11.949], [0.263, 8.298, 12.558], [0.637, 11.837, 10.708], [8.929, 8.512, 7.513], [9.713, 4.816, 11.68], [12.538, 3.314, 4.711], [1.093, 4.514, 13.986], [13.433, 12.726, 4.342], [7.136, 5.706, 2.756], [5.4, 3.562, 5.394], [3.984, 6.434, 11.114], [10.455, 9.158, 4.231], [6.377, 13.744, 4.79], [13.883, 7.291, 1.952], [3.675, 13.311, 12.387], [0.961, 11.288, 0.818], [1.814, 11.492, 6.625], [6.635, 1.783, 11.161], [12.948, 6.798, 6.521], [2.705, 7.626, 7.168], [8.792, 12.735, 8.194], [1.564, 5.089, 4.822], [7.069, 10.067, 2.139], [10.026, 12.234, 1.752], [1.295, 2.906, 3.143], [10.808, 8.708, 13.692], [2.629, 14.017, 2.557], [7.392, 3.217, 0.52], [10.336, 5.106, 1.178], [11.916, 7.888, 10.389], [10.182, 2.37, 8.467], [3.09, 9.101, 3.586], [6.155, 9.786, 10.337], [7.079, 5.323, 8.693], [4.695, 13.546, 8.708]]}}, "run_times": ["melt and quench on a learned NEP in LAMMPS, and an anneal on PET-MAD-S 1.6, 6 runs (97 to 103 atoms): 1,087 to 2,005 s each on 4 vCPUs (AMD EPYC).", "r²SCAN+rVV10 relaxation in VASP, 6 runs (97 to 103 atoms): 511 to 1,121 s each on 16 vCPUs (AMD EPYC).", "r²SCAN response to a field in VASP, 3 runs (97 to 103 atoms): 1,778 to 3,628 s each on 16 vCPUs (AMD EPYC, Intel Xeon).", "r²SCAN+rVV10 force constants in VASP, 3 runs (97 to 103 atoms): 539 to 649 s each on 16 vCPUs (AMD EPYC, Intel Xeon).", "r²SCAN+rVV10 elastic constants in VASP, 6 runs (97 to 103 atoms): 588 to 1,578 s each on 16 vCPUs (AMD EPYC, Intel Xeon).", "HSE06 levels in VASP, 4 runs (97 to 103 atoms): 175 to 277 s each on 16 vCPUs (AMD EPYC).", "r²SCAN optical spectrum in VASP, 4 runs (97 to 103 atoms): 337 to 862 s each on 16 vCPUs (AMD EPYC, Intel Xeon).", "r²SCAN response to a field in VASP, with no result: 7,732 s on 16 vCPUs (AMD EPYC)."]}